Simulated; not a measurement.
{"formula": "Ti2AlC", "space_group": "R-3m", "property": "plasma frequency and Fermi velocity", "method": {"name": "r²SCAN", "program": "The DFT code and BoltzTraP2 26.3.1", "known_error": "In our tests on 28 metals, its plasma frequencies missed the measured ones by 13% in the median and were mostly too high, most of all in the magnets Fe and FeSn, at 1.7 and 2.6 times the measured."}, "notes": ["BoltzTraP2 interpolated the bands from 1008 irreducible k-points. The sums over the Fermi surface are at 300 K, without spin–orbit coupling. The plasma frequency is Drude's, unscreened. All electrons are taken to have one mean free path λ, which isn't calculated. Correlations that make electrons heavier are left out."], "caution": "The crystal's structure or ground state is in some doubt; see the notes after the results.", "values": {"plasma_frequency_eV": 3.72, "rms_fermi_velocity_1e5_m_per_s": 4.91, "resistivity_times_mean_free_path_1e-16_ohm_m2": 17.6, "lowest_plasma_frequency_eV": 1.96, "highest_plasma_frequency_eV": 4.34, "resistivity_times_mean_free_path_along_best_axis_1e-16_ohm_m2": 12.9, "resistivity_times_mean_free_path_along_worst_axis_1e-16_ohm_m2": 64.9}, "structure": {"cell": {"a": 3.056, "c": 20.656}, "sites": [["Ti", "6c", 0, 0, 0.2221], ["Al", "3a", 0, 0, 0], ["C", "3b", 0, 0, 0.5]], "relaxed_in": "r²SCAN", "starting_structure": "a calculated one from the Alexandria database"}, "ground_state": {"method": "r²SCAN", "program": "dft", "energy_above_hull_meV_per_atom": 47, "magnetic_order": "none"}, "notes_on_the_results": {"notes": ["The plasma frequency is 4.34 eV in the ab plane and 1.96 along c, with a root mean square of 3.72.", "The resistivity times λ is 12.9 × 10⁻¹⁶ Ω m² in the ab plane and 64.9 along c, with a harmonic mean of 17.6.", "The remaining notes are on the crystal's structure and ground state.", "The crystal lies 47 meV per atom above another structure of this formula, one from the Materials Project in space group P6_3/mmc."]}, "run_times": {"this_property": ["r²SCAN single point with band energies, 4 runs (4 atoms, 1,024 k-points): from 7 s (bands at 144 k-points) to 13 s (bands at 320 k-points) on 4 vCPUs, summing to 40 s.", "r²SCAN single point with band energies (4 atoms, 1,024 k-points, bands at 1,008 k-points): 4 s on 16 vCPUs (AMD EPYC).", "BoltzTraP2, band interpolation and Boltzmann transport, 3 runs (4 atoms, 3 bands): from 5 s (144 irreducible k-points) to 9 s (1,008 irreducible k-points) on 4 vCPUs (Intel Xeon), summing to 19 s.", "Together these used 5.0 vCPU-minutes."]}}